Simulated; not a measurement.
{"material": "amorphous Hf₄₄Sc₄₄Y₁₂ oxide", "nominal_atomic_percent": {"Hf": 16.18, "O": 63.24, "Sc": 16.18, "Y": 4.41}, "how_its_cells_were_made": "The learned potential PET-MAD-S 1.6 cooled 6 melts of about 99 atoms (starting temperature 3800 to 4500 K) at 96 to 280 K/ps, with its pressure corrected to DFT's, to 45% of their starting temperature, and then to 300 K in a few ps. VASP, in r²SCAN+rVV10 without spin, then relaxed each glass's atoms and volume at 0 K. Springs kept the hot anions from pairing. So fast a quench leaves more disorder than a real glass has, and the composition may really crystallise or unmix.", "cell": "Number 2 of 6. One cell's values scatter about the glass's.", "atoms_in_the_cell": {"Hf": 16, "O": 62, "Sc": 16, "Y": 4}, "structure": {"method": "A learned potential's quench, last relaxed in r²SCAN+rVV10 by our DFT code.", "cubic_cell_side_angstrom": 10.611, "positions_angstrom": {"Hf": [[8.73, 0.73, 4.81], [0.18, 2.47, 3.03], [10.29, 5.11, 4.78], [8.22, 8.31, 8.8], [8.95, 6.19, 0.7], [10.37, 0.58, 8.26], [5.11, 5.63, 7.42], [6.48, 3.08, 9.85], [1.01, 9.08, 0.53], [6.16, 10.55, 0.1], [0.05, 8.12, 3.44], [1.74, 3.62, 7.62], [5.45, 1.41, 4.37], [4.99, 4.0, 2.3], [7.61, 8.85, 3.01], [3.49, 8.35, 8.64]], "O": [[8.9, 0.47, 6.86], [5.4, 0.48, 6.46], [0.28, 4.61, 6.6], [8.45, 4.9, 5.74], [9.18, 9.42, 4.32], [6.77, 10.42, 4.14], [7.08, 8.6, 7.12], [9.69, 7.09, 5.09], [9.17, 3.91, 3.49], [1.96, 7.86, 9.81], [3.9, 2.52, 3.21], [7.7, 2.69, 8.32], [3.98, 7.99, 4.29], [9.78, 5.21, 9.62], [10.28, 9.59, 1.98], [9.38, 6.98, 7.61], [8.93, 1.31, 2.84], [7.34, 2.03, 5.44], [7.38, 7.21, 10.35], [5.06, 3.98, 8.61], [1.29, 8.93, 4.84], [6.76, 7.88, 4.59], [2.63, 2.26, 6.31], [1.61, 7.58, 7.25], [4.22, 5.61, 1.08], [3.84, 5.2, 3.6], [0.09, 2.69, 8.5], [2.69, 9.95, 1.13], [7.75, 10.26, 9.25], [8.86, 7.28, 2.46], [1.23, 6.4, 4.18], [7.04, 5.82, 7.88], [7.4, 1.69, 0.48], [5.03, 8.9, 10.01], [3.99, 10.55, 4.32], [1.29, 3.92, 3.91], [5.64, 8.06, 2.15], [2.19, 3.67, 0.96], [6.52, 5.14, 2.97], [5.58, 1.23, 9.17], [4.37, 6.43, 9.2], [1.75, 5.01, 9.14], [7.63, 9.79, 1.25], [3.28, 10.23, 8.24], [2.83, 2.58, 9.05], [7.53, 4.42, 0.43], [4.35, 7.7, 6.87], [10.6, 5.21, 1.43], [5.94, 5.72, 5.54], [10.02, 9.18, 8.35], [6.46, 2.66, 3.03], [1.62, 1.18, 2.83], [3.12, 5.06, 6.51], [4.99, 0.32, 1.69], [0.2, 0.2, 10.25], [5.12, 3.18, 5.39], [9.97, 7.68, 10.4], [4.81, 3.06, 0.52], [10.54, 1.62, 4.86], [1.5, 7.72, 2.02], [0.95, 10.55, 6.91], [10.03, 2.51, 1.05]], "Sc": [[5.39, 6.63, 3.76], [7.09, 0.9, 7.59], [2.62, 7.13, 5.54], [9.23, 0.47, 0.97], [3.57, 4.45, 10.03], [0.0, 8.59, 6.52], [3.99, 9.36, 2.6], [8.09, 3.08, 1.93], [0.49, 6.75, 8.88], [5.46, 7.11, 0.26], [3.26, 3.74, 4.89], [5.47, 9.12, 5.71], [6.96, 3.99, 4.75], [3.96, 1.35, 7.85], [7.77, 6.84, 6.1], [0.42, 3.82, 10.51]], "Y": [[2.03, 5.59, 2.24], [1.87, 0.47, 5.0], [3.08, 1.54, 1.23], [8.92, 4.42, 7.81]]}}, "density": {"method": "The volume that VASP's r²SCAN+rVV10 gave after the learned potential's quench.", "known_error": "It was 4% from the measured density (root mean square) in 45 oxide glasses and dense films.", "g_per_cm3": 6.84}, "thermal_conductivity": {"method": "Calculated by the harmonic theory of Allen and Feldman, in r²SCAN+rVV10 without spin, by our plane-wave PAW DFT code. That relaxed the cell's atoms again at its volume, to 0.003 eV/Å, and found its force constants by perturbation theory, at 500 eV and Γ. They were interpolated to 4×4×4 wavevectors, with the long-ranged forces of the Born charges. A mode's diffusivity sums its couplings to the others by the heat flux, and we gave that sum's delta function a Gaussian's standard deviation of 1.2 meV, which is four spacings of the lower half of the modes. The modes have Bose–Einstein statistics, and the structure is frozen at every temperature. Anharmonicity, the long free paths of sound waves, any electrons' heat and a film's interfaces are left out.", "known_error": "It usually reads low, and it failed its check on films. For about 55 bulk oxide glasses at room temperature, it gave a median 0.8 of the measured value, and 0.65 to 1.1 for eight in ten. About a quarter of those were measured as diffusivities, which we multiplied by our own heat capacities. For 19 oxide and nitride films the median was 0.8 too, but that range was 0.5 to 1.6, and it predicted the changes between one laboratory's films no better than assuming none. In–Zn and In–Ga–Zn oxides read 0.45 to 0.75, and no oxide of Hf or Zr could be checked. Other temperatures are nearly unchecked, and the cold values can be much lower still, as Si₃N₄'s was at 100 K.", "at_300_k_w_per_m_k": 0.886, "along_x_y_and_z_at_300_k_w_per_m_k": [0.884, 0.884, 0.891], "by_temperature_w_per_m_k": {"100 K": 0.4, "150 K": 0.586, "200 K": 0.723, "250 K": 0.819, "300 K": 0.886, "400 K": 0.968, "500 K": 1.01, "600 K": 1.04}}, "dielectric_response": {"method": "Perturbation theory in r²SCAN+rVV10 by our DFT code, on a shifted 2×2×2 mesh, with the ions' part from the harmonic modes at Γ. One soft mode can dominate that part in a cell.", "known_error": "These weren't themselves checked against measurements. In 356 oxide cells both constants were a median 2% above those of a method in VASP, whose static constant erred by about 25% against measured oxides. That one was 1.6 to 1.8 times too high for five of nine films with much La or Zr, and only 0.4 to 0.6 of the four highest measured constants, those of Nb₂O₅, SrTa₂O₆, LaLuO₃ and a bismuth borate.", "electronic_dielectric_constant": 4.36, "static_dielectric_constant": 21.1, "mean_born_charges_e": {"Hf": 4.93, "O": -2.5, "Sc": 3.76, "Y": 3.95}}, "notes_on_the_results": {"remarks": ["2 of the 6 melts showed Bragg peaks at first, and ended amorphous only when cooled again, faster."]}, "run_times": ["r²SCAN+rVV10 relaxation, perturbation theory with a field and Allen–Feldman sums in our DFT code (98 atoms): 672 s on 16 vCPUs (AMD EPYC)."]}